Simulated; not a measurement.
{"formula": "CsAu2F7", "space_group": "C2/c", "property": "effective masses", "method": {"name": "r²SCAN without spin–orbit coupling or phonons, as the bare bands' conductivity masses, averaged over each edge's carriers at 300 K", "program": "The DFT code and BoltzTraP2 26.3.1"}, "notes": ["A carrier's mass is the harmonic mean over directions.", "The distance to the next band is the least at one k-point, among the states within 0.1 eV of the edge.", "Spin–orbit coupling on its heavy atoms can change the masses markedly.", "Values are capped at 50 mₑ. A heavier mass is only rough, and the interpolation's noise can make it far too light.", "Coordinates of k are in the reciprocal axes of the conventional cell.", "The remaining notes are on the crystal's structure and ground state.", "In our tests on compounds of Rh, Ir, Pd, Pt or Au with oxygen or a halogen, the gap in r²SCAN was typically 30 to 50% narrower than HSE06's, which may itself be too wide.", "With spin–orbit coupling a gap in r²SCAN is usually too narrow, so it needn't be nearer the real one than the gap without."], "caution": "Some of these results are doubtful; see the notes after them.", "structure": {"cell": {"a": 11.452, "b": 10.803, "c": 7.464, "beta": 125.14}, "sites": [["Cs", "4e", 0, 0.193, 0.25], ["Au", "8f", 0.1868, 0.3999, 0.8533], ["F", "4e", 0, 0.6805, 0.25], ["F", "8f", 0.1322, 0.0333, 0.0486], ["F", "8f", 0.1421, 0.453, 0.4478], ["F", "8f", 0.2328, 0.2509, 0.7628]], "relaxed_in": "r²SCAN", "starting_structure": "a calculated one from the Materials Project"}, "values": {"electron_mass_mₑ": 3.6, "electron_masses_by_direction_mₑ": {"at 17° from a": 1.3, "at 17° from the normal to the ab plane": 28, "along b": "over 50"}, "electron_density_of_states_mass_mₑ": 11, "effective_density_of_conduction_states_at_300_K_per_cm3": 9.5e+20, "conduction_bottom_at": "zone-boundary point k = (0.5, 0.5, 0)", "distance_to_the_next_conduction_band_eV": 0.0, "hole_mass_mₑ": 6.5, "hole_masses_by_direction_mₑ": {"along b": 3.9, "at 17° from c": 6.5, "at 17° from the normal to the bc plane": 20}, "hole_density_of_states_mass_mₑ": 6.1, "effective_density_of_valence_states_at_300_K_per_cm3": 3.8e+20, "valence_top_at": "Γ", "distance_to_the_next_valence_band_eV": 0.0}, "ground_state": {"method": "r²SCAN", "program": "dft", "energy_above_hull_meV_per_atom": 0, "magnetic_order": "none"}, "notes_on_the_results": {"notes": ["Electrons, whose edge lies at the zone-boundary point k = (0.5, 0.5, 0): 1.30 mₑ at 17° from a, 27.5 at 17° from the normal to the ab plane and 63 along b, with a harmonic mean of 3.64. Their density-of-states mass, with all bands and valleys, is 11.3 mₑ. At the edge's own wavevector, the next band lies 0.24 eV higher. Among the states within 0.1 eV of the edge, that vertical distance falls to zero."], "on_the_method": {"known_error": "We have no test on bands as narrow as its electrons' and holes', whose masses depend strongly on the functional, and whose real carriers often hop as small polarons."}}, "run_times": {"this_property": ["r²SCAN single point with band energies, 6 runs (20 atoms, 3×3×3 k-mesh): from 12 s (bands at 48 k-points) to 30 s (bands at 320 k-points) on 16 vCPUs (AMD EPYC), summing to 2.1 min.", "r²SCAN single point with band energies (20 atoms, 3×3×3 k-mesh, bands at 1 k-point): 17 s on 4 vCPUs (AMD EPYC).", "BoltzTraP2, band interpolation and Boltzmann transport (20 atoms, 10 bands, 688 irreducible k-points): 37 s on 4 vCPUs (AMD EPYC).", "Together these used 37 vCPU-minutes."]}}